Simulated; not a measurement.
{"formula": "RhAsS", "space_group": "Pmn2_1", "property": "relaxed structure and formation energy", "method": {"name": "r²SCAN", "program": "dft", "known_error": "On compounds other than oxides and halides in our tests, it missed measured formation enthalpies by 0.06 eV per atom and volumes by 1.6% on average. Its competing phases and elements may have used any of our builds. Put on one zero, their energies agreed within 0.13 meV per atom in nine of ten, but about one magnetic run in fifty ended in another state."}, "notes": ["A learned potential took the relaxation's first steps, and DFT finished it. No distortion of lower symmetry was looked for, except any that an order of spins or orbitals brings, so the crystal may be unstable against one.", "The hull is built from a list of measured and predicted phases of these elements, in the same method. Most of those were relaxed by a learned potential and then loosely by DFT, which in a few left the potential's cell as it was.", "In our tests the cohesive energies of 22 transition metals missed by 0.4 eV per atom on average, and a compound carries its elements' errors in proportion.", "The formation energy is relative to fcc Rh, black As (not its usual form) and orthorhombic S₈."], "caution": "Some of these results are doubtful; see the notes after them.", "values": {"formation_energy_eV_per_atom": -0.711, "energy_above_hull_meV_per_atom": 33, "cohesive_energy_eV_per_atom": 4.47, "band_gap_eV": 0.29, "gap_is_direct": false, "least_direct_gap_eV": 1.22, "density_g_per_cm3": 6.9, "volume_Å3_per_atom": 16.83, "magnetic_order": "none", "dimensions_of_bonding": 3, "is_polar": true, "nearest_neighbours_Å": {"As–S": 2.31, "Rh–S": 2.39}, "neighbours": {"Rh": "3 S (1 at 2.39 and 2 at 2.44 Å) and 3 As at 2.42 Å [RhS₃As₃ octahedron, angles 82 to 98°]", "As": "1 S at 2.31 Å and 3 Rh at 2.42 Å", "S": "1 As at 2.31 Å and 3 Rh (1 at 2.39 and 2 at 2.44 Å)"}, "shortest_distances_of_other_pairs_Å": {"Rh–Rh": 3.66}, "lowest_mixture_of_other_formulas": [{"formula": "RhAs2", "space_group": "P2_1/c", "share_of_atoms": 0.5, "formation_energy_eV_per_atom": -0.568, "structure_is_from": "the Materials Project"}, {"formula": "RhS2", "space_group": "Pnma", "share_of_atoms": 0.5, "formation_energy_eV_per_atom": -0.568, "structure_is_by_analogy": true}], "energy_above_that_mixture_meV_per_atom": -143}, "measured": ["Measured on RhAsS (phase not stated): band gap 1.2 eV.", "Measured on RhAsS (pyrite type, Pa-3): density 7.22 g/cm³ (298 K, X-ray density).", "Measured on RhAsS (pyrite-type derivative): density 7.22 g/cm³ (298 K, X-ray density)."], "structure": {"cell": {"a": 3.661, "b": 4.742, "c": 5.816}, "sites": [["Rh", "2a", 0, 0.247, 0], ["As", "2a", 0, 0.452, 0.3806], ["S", "2a", 0, 0.0611, 0.6187]], "relaxed_in": "r²SCAN", "before_relaxation": {"source": "a calculated one from the Alexandria database", "space_group": "Pmn2_1", "cell": {"a": 3.701, "b": 4.757, "c": 5.854}, "sites": [["Rh", "2a", 0, 0.2448, 0], ["As", "2a", 0, 0.4538, 0.3801], ["S", "2a", 0, 0.0594, 0.6194]]}}, "notes_on_the_results": {"notes": ["With a gap as narrow as this crystal's, r²SCAN can put the wrong valley lowest, as it does in Ge.", "Through its 3 S, Rh shares corners with 6 Rh (Rh–S–Rh 97 to 119°). That count leaves out As.", "The crystal lies 33 meV per atom above another structure of this formula, one built by analogy with a form of CoAsS, in space group Pca2_1. That structure has a formation energy of −0.744 eV per atom and 16.3 Å³ per atom, and is listed with 12 atoms in its primitive cell. On its own mesh of k-points, that structure's gap is 1.4 eV in r²SCAN.", "The relaxed crystal is itself among the listed phases, one built by analogy.", "No moments survive from a start with parallel spins.", "The band gap is indirect, from a point near k = (0, 0.45, 0) to the zone-boundary point k = (0.5, 0, 0.5). The least direct gap lies at a point near k = (0.11, 0.5, 0). Here k is in the reciprocal axes of the conventional cell.", "In r²SCAN, a gap as narrow as this crystal's is often half the real one, or less."]}, "run_times": {"relaxation_and_ground_state": ["The learned potential PET-MAD, first guess at the structure, which DFT may not use (6 atoms): 14 s on 4 vCPUs (AMD EPYC).", "r²SCAN single point, 3 runs (6 atoms): from 11 s (90 k-points, spin-polarised) to 14 s (384 k-points) on 4 vCPUs (AMD EPYC), summing to 37 s.", "r²SCAN relaxation (6 atoms, 180 k-points, 5 steps): 15 s on 4 vCPUs (AMD EPYC).", "r²SCAN single point with band energies, 3 runs (6 atoms, 224 k-points): from 10 s (bands at 17 k-points) to 16 s (bands at 224 k-points) on 4 vCPUs (AMD EPYC), summing to 40 s.", "Together these used 7.1 vCPU-minutes."]}}